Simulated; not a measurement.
{"formula": "Ni7GaAs2", "space_group": "I4/mmm", "property": "orbital make-up of the electronic states", "method": {"name": "r²SCAN, with Löwdin's projections of the states", "program": "our DFT code", "known_error": "In our tests on 61 crystals, our DFT code and VASP agreed within 0.05 eV on a centre and 1 point on a share nine times in ten, but another choice of orbitals often changes a share by 10 to 60% of itself, and typically moves a centre by 0.1 eV, or by 0.3 for an early metal's d and 0.7 for a metal's p."}, "notes": ["Our DFT code projects the states on free atoms' orbitals, made orthogonal by Löwdin's method, and our own script averages over energy, so counts and shares are approximate.", "A shell's centre is the mean energy of the middle 80% of its filled states, over all its element's atoms, and its marks are the means around their 10% and 90% points. Its count includes its share of the bonds, so a formally empty shell has one too.", "Energies are from the Fermi level, and states are counted down to −12 eV, or −17 for Ga 4s, Ga 4p, As 4s and As 4p. A shell may have gaps between its marks, so its centre is a mean and needn't be a level. Weight in a distant band can pull a mark far out, and the centre too.", "Densities of states are of both spins, and are converged to about 5%, except beside narrow peaks and in dips. Those at the Fermi level are averaged over about 0.1 eV, so beside a steep edge they take in its tail.", "The rest of the states lies in shells that aren't named, such as most elements' outer s, or in no orbital, as between the atoms. Most metals' empty p shells aren't projected on, so their neighbours' counts and shares take in part of that weight."], "structure": {"cell": {"a": 3.63, "c": 18.693}, "sites": [["Ni", "2a", 0, 0, 0], ["Ni", "4d", 0, 0.5, 0.25], ["Ni", "8g", 0, 0.5, 0.0919], ["Ga", "2b", 0, 0, 0.5], ["As", "4e", 0, 0, 0.1696]], "relaxed_in": "r²SCAN", "starting_structure": "a calculated one from the Alexandria database"}, "values": {"filled_shells": {"Ni 3d": {"electrons_per_atom": 8.9, "centre_eV": -2.04, "lower_mark_eV": -3.9, "upper_mark_eV": -0.8}, "Ga 4s": {"electrons_per_atom": 1.3, "centre_eV": -7.75, "lower_mark_eV": -9.6, "upper_mark_eV": -3.4}, "Ga 4p": {"electrons_per_atom": 2.6, "centre_eV": -4.16, "lower_mark_eV": -7.1, "upper_mark_eV": -1.8}, "As 4s": {"electrons_per_atom": 1.6, "centre_eV": -12.75, "lower_mark_eV": -13.6, "upper_mark_eV": -7.9}, "As 4p": {"electrons_per_atom": 3.9, "centre_eV": -5.23, "lower_mark_eV": -6.9, "upper_mark_eV": -2.1}}, "states_at_the_fermi_level_per_eV_per_atom": 0.35, "mean_states_per_eV_per_atom_in_ranges_from_the_fermi_level": {"−1.5 to 0 eV": 1.5, "−0.3 to 0 eV": 0.44, "0 to 0.3 eV": 0.48, "0 to 1.5 eV": 0.46}, "shares_at_the_fermi_level_percent": {"Ni 3d": 70, "As 4p": 15, "Ga 4p": 4, "Ga 4s": 2, "As 4s": 1, "the rest": 8}, "states_at_the_fermi_level_per_eV_per_atom_of_its_element": {"Ni 3d": 0.35, "Ga 4s": 0.059, "Ga 4p": 0.14, "As 4s": 0.024, "As 4p": 0.27}}, "ground_state": {"method": "r²SCAN", "program": "our DFT code", "energy_above_hull_meV_per_atom": 23, "magnetic_order": "none"}, "notes_on_the_results": {"notes": ["Within 1.5 eV of the Fermi level the density of states, per eV and atom and averaged over about 0.1 eV, is highest (3.00) at the lower end of that range. Within 1.5 eV of the Fermi level it is lowest (0.35) at the upper end of that range."]}, "run_times": {"this_property": ["Our DFT code, r²SCAN single point with density of states (10 atoms, 10×10×10 k-mesh, 18×18×18 k-mesh for the density of states): 44 s on 16 vCPUs (AMD EPYC)."]}}